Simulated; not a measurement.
{"series": "Defects on In's site in In2O3, at a charge of −3, as scatterers of heat", "what_changes": "the guest", "about": "These values are gathered from the members' own records, and the series may have further members that aren't given here. A pair of members is compared in the methods that have both. The methods disagree on it if two put it in opposite orders, each by more than any stated margin, and it's otherwise too close to tell if one is within that margin. Signs are counted likewise. A percentage is null where the mean size is within the margin. Agreement between methods doesn't show that they're right.", "quantities": [{"quantity": "the thermal resistivity that 1e20 defects per cm³ add at 300 K, in m K/kW", "methods_and_checks": ["Each value is from VASP's force constants in that method, our T-matrix for one defect, and phono3py's Boltzmann equation, with our own sum over the three lowest branches. HSE06 and PBEsol take part of their force constants from r²SCAN, so the three aren't independent. Scattering by free carriers is left out, and for dopants that give them the measured added resistivity is typically four times r²SCAN's. For other impurities r²SCAN's is typically off by a factor of 1.6, either way. Both missed our pass mark of 1.5. Defects nearly always lower the conductivity, so the tally of signs says little here."], "members": [{"member": "a vacancy, at 24d (0.2838, 0, 0.25)", "r²SCAN": 25.8, "HSE06": 24.0, "PBEsol": 27.9}, {"member": "a vacancy, at 8a (0, 0, 0)", "r²SCAN": 36.1, "HSE06": 33.0, "PBEsol": 38.4}], "agreement": {"all methods": {"on_each_member's_sign": {"agree": 2, "disagree": 0}, "on_each_pair's_order": {"agree": 1, "disagree": 0}}, "HSE06 against r²SCAN": {"on_each_member's_sign": {"agree": 2, "disagree": 0}, "on_each_pair's_order": {"agree": 1, "disagree": 0}, "mean_difference": -2.45, "mean_absolute_difference_as_percent_of_the_mean_size": 7.9, "mean_absolute_difference_in_changes_between_members_as_percent_of_their_mean_size": 12.6}, "PBEsol against r²SCAN": {"on_each_member's_sign": {"agree": 2, "disagree": 0}, "on_each_pair's_order": {"agree": 1, "disagree": 0}, "mean_difference": 2.2, "mean_absolute_difference_as_percent_of_the_mean_size": 7.1, "mean_absolute_difference_in_changes_between_members_as_percent_of_their_mean_size": 1.9}}}, {"quantity": "the fall in the conductivity, as a mean over directions, at 300 K with 1e20 defects per cm³, in per cent", "methods_and_checks": ["Each value is from VASP's force constants in that method, our T-matrix for one defect, and phono3py's Boltzmann equation, with our own sum over the three lowest branches. HSE06 and PBEsol take part of their force constants from r²SCAN, so the three aren't independent. Scattering by free carriers is left out, and for dopants that give them the measured added resistivity is typically four times r²SCAN's. For other impurities r²SCAN's is typically off by a factor of 1.6, either way. Both missed our pass mark of 1.5. Defects nearly always lower the conductivity, so the tally of signs says little here."], "members": [{"member": "a vacancy, at 24d (0.2838, 0, 0.25)", "r²SCAN": 25.0, "HSE06": 22.8, "PBEsol": 25.4}, {"member": "a vacancy, at 8a (0, 0, 0)", "r²SCAN": 31.8, "HSE06": 28.8, "PBEsol": 31.9}], "agreement": {"margin": 1.0, "all methods": {"on_each_member's_sign": {"agree": 2, "disagree": 0}, "on_each_pair's_order": {"agree": 1, "disagree": 0}}, "HSE06 against r²SCAN": {"on_each_member's_sign": {"agree": 2, "disagree": 0}, "on_each_pair's_order": {"agree": 1, "disagree": 0}, "mean_difference": -2.6, "mean_absolute_difference_as_percent_of_the_mean_size": 9.2, "mean_absolute_difference_in_changes_between_members_as_percent_of_their_mean_size": 11.8}, "PBEsol against r²SCAN": {"on_each_member's_sign": {"agree": 2, "disagree": 0}, "on_each_pair's_order": {"agree": 1, "disagree": 0}, "mean_difference": 0.25, "mean_absolute_difference_as_percent_of_the_mean_size": 0.9, "mean_absolute_difference_in_changes_between_members_as_percent_of_their_mean_size": 4.4}}}]}